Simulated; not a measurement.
{"formula": "RbHgAlF6", "space_group": "P312", "property": "relaxed structure and formation energy", "method": {"name": "r²SCAN", "program": "dft", "known_error": "On oxides and halides in our tests, it missed measured formation enthalpies by 0.07 eV per atom and volumes by 1% on average. Its competing phases and elements may have used any of our builds. Put on one zero, their energies agreed within 0.13 meV per atom in nine of ten, but about one magnetic run in fifty ended in another state."}, "notes": ["A learned potential took the relaxation's first steps, and DFT finished it. No distortion of lower symmetry was looked for, except any that an order of spins or orbitals brings, so the crystal may be unstable against one.", "The values with spin–orbit coupling rest on a further run, with no atom moved. All the others leave it out.", "The hull is built from a list of measured and predicted phases of these elements, in the same method. Most of those were relaxed by a learned potential and then loosely by DFT, which in a few left the potential's cell as it was.", "The formation energy is relative to bcc Rb, solid Hg, fcc Al and F₂ molecules.", "Our list of phases has no other structure of this formula, so none was compared.", "The gap of a halide in r²SCAN is typically 25 to 35% too narrow, by our tests.", "With spin–orbit coupling a gap in r²SCAN is usually too narrow, so it needn't be nearer the real one than the gap without."], "values": {"formation_energy_eV_per_atom": -2.935, "energy_above_hull_meV_per_atom": 38, "cohesive_energy_eV_per_atom": 4.05, "band_gap_eV": 3.86, "gap_is_direct": true, "least_direct_gap_eV": 3.86, "density_g_per_cm3": 4.49, "volume_Å3_per_atom": 17.56, "magnetic_order": "none", "formation_energy_with_spin_orbit_eV_per_atom": -2.929, "band_gap_with_spin_orbit_eV": 3.7, "least_direct_gap_with_spin_orbit_eV": 3.7, "dimensions_of_bonding": 3, "is_polar": false, "nearest_neighbours_Å": {"Al–F": 1.82, "Hg–F": 2.3, "Rb–F": 2.82}, "neighbours": {"Rb": "6 F at 2.82 Å [RbF₆ octahedron, angles 82 to 107°]", "Hg": "6 F at 2.30 Å", "Al": "6 F at 1.82 Å [AlF₆ octahedron]", "F": "1 Al at 1.82 Å, 1 Hg at 2.30 Å (Al–F–Hg 103°) and 1 Rb at 2.82 Å"}, "shortest_distances_of_other_pairs_Å": {"Hg–Al": 3.25}, "lowest_mixture_of_other_formulas": [{"formula": "RbAlF4", "space_group": "Pmmn", "share_of_atoms": 0.667, "formation_energy_eV_per_atom": -3.654, "structure_is_from": "the Materials Project"}, {"formula": "HgF2", "space_group": "Fm-3m", "share_of_atoms": 0.333, "formation_energy_eV_per_atom": -1.614, "structure_is_from": "the Materials Project"}], "energy_above_that_mixture_meV_per_atom": 38}, "structure": {"cell": {"a": 5.632, "c": 5.752}, "sites": [["Rb", "1a", 0, 0, 0], ["Hg", "1d", "1/3", "2/3", 0.5], ["Al", "1f", "2/3", "1/3", 0.5], ["F", "6l", 0.4086, 0.0633, 0.6815]], "relaxed_in": "r²SCAN", "before_relaxation": {"source": "a calculated one from the Alexandria database", "space_group": "P312", "cell": {"a": 5.727, "c": 5.764}, "sites": [["Rb", "1a", 0, 0, 0], ["Hg", "1d", "1/3", "2/3", 0.5], ["Al", "1f", "2/3", "1/3", 0.5], ["F", "6l", 0.4104, 0.0638, 0.6839]]}}, "notes_on_the_results": {"notes": ["Through its 6 F, Hg shares edges with 3 Al. Through its 6 F, Al shares edges with 3 Hg. That count leaves out Rb.", "No moments survive from a start with parallel spins.", "The band gap is direct, at Γ. The valence bands are as high at a point near k = (0, 0, 0.24), to within 0.01 eV. Here k is in the reciprocal axes of the conventional cell."]}, "run_times": {"relaxation_and_ground_state": ["The learned potential PET-MAD, first guess at the structure, which DFT may not use (9 atoms): 12 s on 4 vCPUs (Intel Xeon).", "r²SCAN single point, 3 runs (9 atoms): from 8 s (4×4×4 k-mesh) to 20 s (7×7×7 k-mesh) on 4 vCPUs (Intel Xeon), summing to 43 s.", "r²SCAN relaxation (9 atoms, 4×4×4 k-mesh, 5 steps): 16 s on 4 vCPUs (Intel Xeon).", "r²SCAN single point with band energies, 2 runs (9 atoms, 4×4×4 k-mesh): 8 s (bands at 9 k-points) and 21 s (bands at 67 k-points) on 4 vCPUs (Intel Xeon).", "r²SCAN+SOC single point with band energies (9 atoms, 4×4×4 k-mesh, bands at 8 k-points): 23 s on 4 vCPUs (Intel Xeon).", "r²SCAN+SOC single point with band energies (9 atoms, 4×4×4 k-mesh, with a search for the band edges over many further k-points): 20 s on 16 vCPUs (Intel Xeon).", "Together these used 14 vCPU-minutes."]}}